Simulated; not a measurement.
{"material": "amorphous SiO₂/largely crystalline HfO₂ with an oxide layer of 75% Ba and 25% Sr", "family": "dipole layers between amorphous silica and largely crystalline hafnia", "design": {"dopant": "Sr", "codopant": "Ba", "share": 75}, "added_cations_1e14_per_cm2": {"Ba": 5.44, "Sr": 1.81}, "method": "Learned potentials made this structure. NEP89 quenched the two films, and PET-MAD relaxed them, and then, with every mass set to 25 u, melted the middle of the stack at 5000 K, held it at 3200 K for 4.5 ps, cooled it to 1400 K in 9 ps and then to 100 K, and relaxed it. r²SCAN at 500 eV (PAW, Γ point, dipole correction) then relaxed it for up to 12 steps, towards 0.12 eV/Å. Atoms tagged 0 stayed where the potentials put them, and those tagged 2 moved as one body. The undoped stacks' and crystalline oxides' values were calculated beforehand in the DFT code, with the same PAW files. A threshold shift is the vacuum step of a blank, which is the same stack with a layer of HfO₂, less this stack's.", "check_against_measurements": "This method missed its check: for six elements, differences between mean shifts were 0.32 V off, where 0.25 was allowed and predicting no change gives 0.44. That supports a large change's direction, and not its size. The other quantities are unchecked. No measured shift was compared for Ba. Measured with Sr alone, in other stacks: the most negative of five caps of unknown dose (Kirsch et al., Applied Physics Letters, 2008), whose shifts were 0.25 to 0.6 V in size (Sivasubramani et al., VLSI Symposium 2007).", "limits": "There is no silicon channel, gate metal or fixed charge, and the layer was put at the interface by hand. The potentials have no explicit long-range electrostatics. PET-MAD's energies favour large dipoles more than r²SCAN's do, so it probably exaggerates differences between layers. The slab's free faces can set its gap. The melt's height is fixed by an assumed volume for each oxide, which the added thickness mostly repeats.", "note": "This is one small glass. Its step scatters from glass to glass by 0.6 to 1.2 V, depending on the layer, so only the mean of many is a prediction. A state's shares are as the DFT code divides it among the atoms, and another division would give other shares.", "zero_of_the_shifts": "The blank only adds HfO₂ to HfO₂, which should shift nothing, yet its vacuum step lies 0.26 ± 0.05 V from that of the stack with no layer, for an unknown cause. So the zero of these shifts is unsure by about that much, and those from the blank were mostly more negative than the measured ones.", "threshold_shift_of_all_cells_V": {"mean": -1.369, "standard_error": 0.078, "cells": 128, "mean_from_the_stack_with_no_layer": -1.104}, "r2SCAN": {"vacuum_step_hafnia_less_silica_eV": -0.132, "slab_gap_eV": 3.745, "highest_filled_state_shares": {"Si": 0.0, "O": 0.95, "Hf": 0.05, "Sr": 0.0, "Ba": 0.0}, "lowest_empty_state_shares": {"Si": 0.07, "O": 0.6, "Hf": 0.04, "Sr": 0.1, "Ba": 0.19}, "threshold_shift_V": -1.562, "largest_force_left_eV_per_angstrom": 0.1, "dopants": {"Ba": {"effective_coordination_number": 4.76, "oxygen_bond_angstrom": 2.704, "share_of_its_oxygens_on_Si": 0.85, "share_of_its_oxygens_on_Hf": 0.35}, "Sr": {"effective_coordination_number": 4.99, "oxygen_bond_angstrom": 2.474, "share_of_its_oxygens_on_Si": 0.62, "share_of_its_oxygens_on_Hf": 0.38}}, "Si_O_Si_bridges": 39, "oxygens_on_one_Si": 18, "O_O_bonds": 0}, "structure_from_the_learned_potentials": {"cell_angstrom": [10.5, 10.5, 30.0], "elements": "Si O O O O O Si O O O O O Si Si O Si O O O Si O O O Si O Si Si Si O O Si Si O Si Si Si O O O Si Si O Si O O Si O O O O O Si O Si O O O O Si O Si O Si O O O O O O O O O O O O O O O Hf Hf O O O O O Hf Hf Hf Hf O O O O O O O Hf O Hf Hf O Hf O Hf Hf O O O O O Hf O O O O O O Hf O O O Hf O O Hf Hf O Hf O O Hf O Hf Hf O Hf O O O O O O Hf Hf Sr Sr O Ba O Ba Ba O O O O O Ba Ba O Ba", "tags": "1101111100111111100001001000011101100010000010000010101010100010111001111112221212212121112122112122222122211121121221121211111222122122111222111111111111111111", "positions_angstrom": [[10.025, 1.108, 11.794], [3.111, 8.012, 13.986], [5.498, 1.942, 8.013], [4.699, 7.459, 11.814], [8.366, 1.025, 11.729], [3.406, 8.254, 9.791], [2.502, 6.886, 9.634], [9.898, 1.179, 15.111], [8.62, 5.064, 6.913], [3.021, 6.167, 8.219], [5.887, 1.85, 12.084], [7.767, 3.59, 11.289], [4.729, 8.553, 10.659], [7.437, 2.291, 12.194], [5.59, 7.194, 14.128], [10.264, 8.284, 17.076], [6.982, 6.003, 12.028], [2.45, 4.68, 6.01], [6.457, 4.384, 8.242], [3.416, 8.642, 6.474], [3.221, 0.674, 7.653], [8.098, 5.765, 9.577], [1.993, 8.897, 7.27], [6.089, 3.212, 7.191], [0.298, 9.695, 16.439], [8.752, 9.887, 7.535], [2.376, 6.126, 6.704], [6.188, 8.374, 8.025], [5.011, 3.895, 6.187], [3.944, 1.734, 10.156], [4.122, 6.988, 13.281], [4.475, 1.096, 11.608], [9.232, 0.253, 6.236], [8.122, 5.194, 11.158], [9.598, 2.528, 14.289], [0.744, 7.982, 7.797], [3.233, 3.182, 8.006], [9.786, 8.64, 7.708], [0.981, 7.566, 9.342], [7.53, 5.58, 8.029], [8.826, 3.444, 6.814], [0.48, 1.343, 7.853], [0.002, 1.269, 6.294], [3.533, 9.895, 5.444], [2.419, 5.899, 10.828], [3.462, 3.5, 6.406], [7.404, 2.807, 6.343], [4.726, 8.61, 7.407], [8.807, 0.345, 8.854], [3.287, 2.171, 5.5], [0.705, 7.881, 18.404], [3.953, 1.818, 8.555], [0.093, 10.175, 12.123], [2.821, 0.724, 6.047], [3.684, 5.467, 13.538], [9.991, 2.781, 5.886], [4.809, 10.041, 11.291], [9.069, 2.975, 8.356], [7.022, 6.566, 13.612], [6.768, 6.92, 7.607], [9.789, 1.638, 8.913], [0.836, 6.633, 6.866], [4.031, 0.113, 17.056], [7.237, 9.408, 7.361], [3.349, 1.374, 12.67], [10.455, 1.788, 10.363], [10.422, 2.314, 12.852], [3.229, 7.18, 5.793], [1.272, 0.677, 5.532], [9.548, 5.632, 11.727], [8.12, 7.792, 13.563], [6.067, 8.467, 9.659], [9.037, 3.743, 18.969], [8.948, 6.785, 18.97], [8.959, 1.883, 20.904], [10.043, 5.353, 24.507], [1.986, 5.359, 24.546], [7.554, 3.61, 22.738], [2.536, 1.935, 18.857], [0.838, 0.103, 24.127], [8.657, 8.692, 17.314], [10.08, 3.602, 22.55], [1.987, 8.852, 24.546], [6.157, 8.713, 20.614], [4.788, 5.365, 24.488], [2.484, 8.894, 19.118], [3.418, 8.857, 23.012], [10.33, 3.655, 20.521], [10.377, 7.089, 20.372], [9.356, 0.398, 18.915], [4.789, 1.864, 24.49], [7.948, 2.492, 13.779], [10.08, 7.104, 22.55], [4.829, 7.109, 22.53], [3.675, 8.955, 20.825], [6.403, 6.951, 18.762], [8.671, 5.36, 23.034], [1.042, 8.817, 20.672], [8.671, 1.86, 23.034], [0.838, 7.105, 24.129], [7.556, 7.112, 22.739], [6.079, 0.113, 24.122], [4.788, 8.862, 24.486], [5.253, 0.091, 20.453], [0.84, 3.604, 24.129], [2.3, 0.105, 22.728], [4.828, 3.608, 22.534], [3.033, 1.365, 16.822], [0.845, 2.596, 17.79], [8.958, 8.825, 20.752], [6.081, 3.611, 24.121], [1.379, 0.128, 18.829], [8.925, 5.335, 21.005], [7.228, 5.362, 24.551], [6.196, 1.926, 20.527], [2.303, 3.608, 22.732], [10.043, 8.861, 24.506], [7.662, 8.619, 19.185], [10.476, 7.016, 16.108], [1.99, 1.854, 24.546], [5.394, 0.206, 16.232], [6.081, 7.112, 24.118], [6.16, 5.294, 20.734], [3.711, 5.332, 20.943], [4.894, 6.998, 20.385], [7.59, 5.285, 19.409], [1.04, 2.039, 20.449], [3.42, 1.857, 23.014], [7.231, 1.864, 24.556], [7.552, 0.114, 22.74], [4.868, 3.625, 20.347], [7.228, 8.864, 24.552], [3.419, 5.36, 23.014], [7.761, 1.867, 19.173], [2.3, 7.107, 22.727], [8.67, 8.863, 23.033], [6.812, 0.001, 18.988], [3.673, 1.829, 20.801], [0.785, 5.316, 19.919], [4.827, 0.11, 22.533], [10.048, 1.854, 24.503], [10.079, 0.101, 22.547], [0.061, 0.173, 20.48], [10.234, 1.05, 17.202], [0.166, 4.914, 17.431], [9.864, 6.029, 14.097], [3.221, 9.189, 16.973], [7.611, 9.877, 15.26], [4.054, 0.176, 18.77], [4.13, 6.942, 16.422], [1.958, 10.201, 14.264], [7.463, 5.409, 14.634], [8.276, 1.778, 17.113], [3.696, 3.532, 18.726], [10.052, 3.85, 15.036], [6.518, 3.662, 18.643], [2.348, 3.87, 12.09], [9.15, 8.257, 11.086], [3.577, 7.212, 18.867], [6.388, 3.212, 16.029]]}, "structure_after_r2SCAN": {"cell_angstrom": [10.5, 10.5, 30.0], "elements": "Si O O O O O Si O O O O O Si Si O Si O O O Si O O O Si O Si Si Si O O Si Si O Si Si Si O O O Si Si O Si O O Si O O O O O Si O Si O O O O Si O Si O Si O O O O O O O O O O O O O O O Hf Hf O O O O O Hf Hf Hf Hf O O O O O O O Hf O Hf Hf O Hf O Hf Hf O O O O O Hf O O O O O O Hf O O O Hf O O Hf Hf O Hf O O Hf O Hf Hf O Hf O O O O O O Hf Hf Sr Sr O Ba O Ba Ba O O O O O Ba Ba O Ba", "tags": "1101111100111111100001001000011101100010000010000010101010100010111001111112221212212121112122112122222122211121121221121211111222122122111222111111111111111111", "positions_angstrom": [[10.143, 1.088, 11.757], [3.239, 7.92, 13.906], [5.498, 1.942, 8.013], [4.815, 7.388, 11.733], [8.482, 1.002, 11.713], [3.419, 8.254, 9.81], [2.52, 6.878, 9.65], [10.028, 1.218, 14.949], [8.62, 5.064, 6.913], [3.021, 6.167, 8.219], [6.016, 1.832, 11.996], [7.876, 3.567, 11.169], [4.76, 8.548, 10.657], [7.56, 2.295, 12.116], [5.791, 7.302, 14.017], [10.356, 8.342, 16.898], [7.104, 5.96, 11.991], [2.45, 4.68, 6.01], [6.457, 4.384, 8.242], [3.416, 8.642, 6.474], [3.221, 0.674, 7.653], [8.142, 5.779, 9.534], [1.993, 8.897, 7.27], [6.089, 3.212, 7.191], [0.428, 9.733, 16.256], [8.752, 9.887, 7.535], [2.376, 6.126, 6.704], [6.188, 8.374, 8.025], [5.011, 3.895, 6.187], [3.99, 1.702, 10.15], [4.316, 6.951, 13.239], [4.574, 1.101, 11.597], [9.232, 0.253, 6.236], [8.229, 5.174, 11.096], [9.736, 2.589, 14.171], [0.744, 7.982, 7.797], [3.233, 3.182, 8.006], [9.786, 8.64, 7.708], [1.002, 7.563, 9.335], [7.53, 5.58, 8.029], [8.826, 3.444, 6.814], [0.48, 1.343, 7.853], [0.002, 1.269, 6.294], [3.533, 9.895, 5.444], [2.442, 5.899, 10.851], [3.462, 3.5, 6.406], [7.404, 2.807, 6.343], [4.726, 8.61, 7.407], [8.807, 0.345, 8.854], [3.287, 2.171, 5.5], [0.784, 7.967, 18.228], [3.953, 1.818, 8.555], [0.216, 10.156, 12.074], [2.821, 0.724, 6.047], [4.023, 5.396, 13.528], [9.991, 2.781, 5.886], [4.846, 10.021, 11.33], [9.069, 2.975, 8.356], [7.199, 6.596, 13.542], [6.768, 6.92, 7.607], [9.789, 1.638, 8.913], [0.836, 6.633, 6.866], [4.179, 0.153, 16.853], [7.237, 9.408, 7.361], [3.502, 1.436, 12.697], [10.527, 1.757, 10.316], [10.548, 2.343, 12.739], [3.229, 7.18, 5.793], [1.272, 0.677, 5.532], [9.669, 5.614, 11.606], [8.304, 7.808, 13.405], [6.084, 8.501, 9.643], [9.161, 3.816, 18.734], [9.032, 6.886, 18.778], [9.08, 1.969, 20.686], [10.159, 5.425, 24.286], [2.102, 5.43, 24.325], [7.67, 3.682, 22.517], [2.668, 1.99, 18.641], [0.954, 0.175, 23.906], [8.759, 8.783, 17.108], [10.196, 3.674, 22.329], [2.103, 8.924, 24.326], [6.281, 8.77, 20.407], [4.903, 5.436, 24.267], [2.592, 8.956, 18.914], [3.534, 8.929, 22.791], [10.437, 3.727, 20.308], [10.483, 7.168, 20.171], [9.474, 0.47, 18.725], [4.905, 1.936, 24.269], [8.082, 2.573, 13.679], [10.196, 7.176, 22.329], [4.945, 7.181, 22.309], [3.797, 9.045, 20.598], [6.478, 7.029, 18.508], [8.787, 5.432, 22.813], [1.172, 8.887, 20.48], [8.786, 1.932, 22.813], [0.954, 7.177, 23.908], [7.672, 7.184, 22.518], [6.195, 0.184, 23.901], [4.904, 8.934, 24.265], [5.373, 0.16, 20.245], [0.955, 3.676, 23.908], [2.416, 0.176, 22.508], [4.944, 3.68, 22.313], [3.177, 1.393, 16.577], [0.983, 2.645, 17.56], [9.083, 8.911, 20.538], [6.196, 3.683, 23.9], [1.501, 0.193, 18.605], [9.028, 5.394, 20.774], [7.344, 5.434, 24.33], [6.318, 1.998, 20.318], [2.418, 3.68, 22.511], [10.159, 8.933, 24.285], [7.769, 8.694, 18.993], [10.554, 7.066, 15.949], [2.105, 1.926, 24.325], [5.549, 0.253, 16.034], [6.196, 7.184, 23.898], [6.285, 5.37, 20.492], [3.833, 5.39, 20.713], [5.004, 7.058, 20.178], [7.712, 5.354, 19.168], [1.157, 2.117, 20.212], [3.535, 1.929, 22.794], [7.346, 1.936, 24.335], [7.668, 0.186, 22.519], [4.994, 3.69, 20.12], [7.343, 8.935, 24.331], [3.534, 5.431, 22.793], [7.881, 1.936, 18.966], [2.415, 7.179, 22.506], [8.786, 8.935, 22.812], [6.925, 0.071, 18.79], [3.791, 1.894, 20.565], [0.889, 5.394, 19.705], [4.943, 0.182, 22.312], [10.163, 1.926, 24.282], [10.194, 0.173, 22.326], [0.19, 0.242, 20.279], [10.363, 1.095, 17.02], [0.363, 4.98, 17.247], [10.051, 6.072, 13.946], [3.39, 9.221, 16.77], [7.777, 9.958, 15.042], [4.186, 0.252, 18.549], [4.498, 6.981, 16.387], [2.136, 10.156, 14.225], [7.626, 5.475, 14.598], [8.381, 1.824, 16.906], [3.831, 3.582, 18.479], [10.269, 3.906, 14.866], [6.622, 3.716, 18.432], [2.49, 3.88, 12.207], [9.223, 8.261, 10.994], [3.652, 7.259, 18.69], [6.368, 3.15, 15.879]]}, "run_times": ["melt and quench of 2 cells with the learned potential PET-MAD, 64 runs (160 atoms): 3,698 to 8,943 s each on 4 vCPUs (AMD EPYC, Intel Xeon).", "r²SCAN relaxation, 128 runs (160 atoms): 133 to 767 s each on 16 vCPUs (AMD EPYC, Intel Xeon).", "HSE06 single point, 4 runs (160 atoms): 456 to 1,087 s each on 16 vCPUs (AMD EPYC, Intel Xeon)."]}